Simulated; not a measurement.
{"property": "binding of a point defect to a dislocation", "host": "InP", "host_structure": "zinc-blende", "dislocation": "90° Shockley partial", "burgers_vector": "1/6⟨112⟩, 2.41 Å long", "line": "⟨110⟩", "glide_plane": "{111}", "core": "In core", "form": "glide set, with the double-period reconstruction", "defect": "Be in place of In", "series": ["Substitutes for In, and its vacancy, at the 90° Shockley partial (In core; double period) in InP, by defect", "Be in place of In at the dislocations of InP, by dislocation"], "definition": "The defect's energy in the perfect crystal less that at its best place found at the core, each over the same cell without it, so that a positive value means attraction. The defect is defined by the atoms added and removed, and may take any shape. The main value has the Fermi level 64% of the way up each method's own gap, which is about as near to the middle as the clean cores stay neutral in HSE06, and on each side the charge that HSE06 makes stable there, among those found. The cores' own bands keep their filling.", "cell": "A periodic cell of 576 atoms, 16.7 Å long along the line, has two straight dislocations of opposite sign, joined by a ribbon of intrinsic stacking fault. Each lies 20 Å from the nearest other, and the cell was strained to cancel its mean stress, except along the line. The two cores are chemically unlike, and can carry opposite charges, which shifts each one's electrostatic potential. One dislocation takes the defect.", "method": "Plane-wave PAW DFT in our DFT code, at 0 K, with no vibrations or spin–orbit coupling. Every run has a cutoff of 330 eV (the middle of its fade, and below the program's default for many elements) and Gaussian smearing of 0.01 eV. r²SCAN relaxed the structures, at its own lattice. The values in HSE06 and a dielectric-dependent r²SCAN hybrid (10.3% exact exchange, which is 1/ε∞ in r²SCAN) are single points on those. Each supercell's energy follows our DFT code's search for lower electronic states, magnetic ones included. The reference is a perfect supercell of 576 atoms with the same length along the line. Forces are under 0.02 eV/Å, at the k-point (¼, ¼, ¼). Charged cells have Kumagai and Oba's correction, with r²SCAN's static permittivity (a mean of 12.7), and the two cells are aligned by the potential at the atoms farthest from the cores. A charge counts only where our own test finds its carriers bound to the defect, and not spread through the cell or along a core. A carrier that only a hybrid's own relaxation would trap is missed.", "search": "At the core the learned potential PET-MAD made 64 relaxations, from unlike sites and from random leaps. At each charge of the main search another learned potential relaxed 44 starts. DFT relaxed 26 structures: the lowest of those and some sites picked for their strain or bonding, and at other charges its own lowest and some with a bond opened, and some for their likeness to the crystal's best. The perfect crystal was searched likewise, with 3 in DFT.", "known_errors": "This kind of calculation missed its small check against measurements. In Si, r²SCAN binds neutral O 44% and neutral B 90% more strongly than measured, and neutral Au 53% more weakly, though measurements average over sites. A weaker check of sites, mostly against images of nitride alloys, passed with 9 of 10: in eight cases in GaN, AlN and diamond (four from one experiment) r²SCAN puts the solute on the observed side of the core, as its size alone would, and in GaN it picks the dislocation that gathers more Al, but not the one that gathers more Mg. Binding energies in other hosts, and the charge levels, are unchecked. In 15 repeats, a cell with 1.8 times the atoms changed r²SCAN's binding by 0.025 eV (3%) on average, and by up to 0.08 eV (20%) for a charged dopant in GaAs. In 5, a longer line changed it by 0.016 eV (1%) on average. In 29 random cases, two searches from different seeds, one twice as wide and neither with exchanges of atoms, gave main values within 0.05 eV in 25. For a vacancy and an interstitial in SiC they differed by 0.6 and 0.7 eV (19 and 66%). In 6 cases the energy at some charge differed by over 0.1 eV, so the other charges and the levels are less sure. On 67 bindings in 14 semiconductors, r²SCAN in VASP differed by 0.024 eV (2%) on average, and at most by 0.18 eV (43%), for Cu in InP. That leaves out five in which VASP ended in another spin state, and those in which it gave no value. In 58 tests of r²SCAN, PBEsol and RPBE on small cells, these settings gave forces within 0.5% of those at 600 eV with the default cores.", "doubts": ["A charged defect's binding here includes the electrostatic potential of a charged line, which depends on the distance to the other core, and in a real crystal on its screening."], "charge": {"at_the_core": 1, "in_the_perfect_crystal": -1}, "binding_energy_eV": {"r²SCAN": 0.64, "HSE06": 0.81, "dielectric-dependent r²SCAN hybrid": 0.63}, "agreement": "All find attraction. They span 0.18 eV, or 26% of their mean size.", "by_charge": {"+3": {"r²SCAN at the core": "3 P at 2.13–2.15 Å, 0.0 μB, but not stable while the clean core is neutral, so the core itself may hold these carriers", "r²SCAN in the perfect crystal": "not calculated"}, "+2": {"r²SCAN at the core": "3 P at 2.13–2.15 Å, 1.0 μB, but not stable while the clean core is neutral, so the core itself may hold these carriers", "r²SCAN in the perfect crystal": "not calculated"}, "+1": {"r²SCAN at the core": "3 P at 2.13–2.15 Å, 0.0 μB", "r²SCAN in the perfect crystal": "leaves holes in a band"}, "0": {"r²SCAN at the core": "4 P at 2.20–2.27 Å, 1.0 μB, and metastable, as freeing carriers to a band gains 0.22 eV", "r²SCAN in the perfect crystal": "leaves holes in a band"}, "−1": {"r²SCAN at the core": "4 P at 2.21–2.24 Å, 0.0 μB", "r²SCAN in the perfect crystal": "4 P at 2.26 Å, 0.0 μB", "binding_eV": {"r²SCAN": -0.07, "HSE06": -0.07}}}, "charge_levels": {"about": "Transitions between the charges that count, in eV above the perfect crystal's valence edge, so with no shallow, hydrogen-like ones. HSE06 has only the charges that r²SCAN makes stable in or near its gap, at the core or in the crystal. The core's are given only within the window in which the clean core stays neutral, as judged by the clean array's bands and by opening a bond to trap two carriers.", "r²SCAN": {"crystal's_gap": 1.03, "in_the_perfect_crystal": "none found", "window": [0.54, 1.03], "at_the_core": "none found", "binding_eV_with_the_Fermi_level_at_the_window's_ends": [0.88, -0.07]}, "HSE06": {"crystal's_gap": 1.36, "in_the_perfect_crystal": "none found", "window": [0.82, 1.35], "at_the_core": {"+1/−1": 1.31}, "binding_eV_with_the_Fermi_level_at_the_window's_ends": [0.9, -0.07]}}, "by_place": {"about": "r²SCAN's binding at each unlike place that it relaxed, with the charge −1 there and in the perfect crystal. It leaves out 3 where the defect didn't hold that charge or the other dislocation changed, which may be lower.", "columns": ["x from the core's middle (Å)", "y", "the clean site's volume (% over the crystal's)", "nearest atoms", "binding (eV)"], "rows": [[9.4, -9.4, 0.0, "4 P at 2.25–2.27 Å", 0.0, "between the dislocations"], [-1.5, 4.3, -3.7, "4 P at 2.21–2.24 Å", -0.07], [2.1, 4.4, -4.1, "4 P at 2.20–2.26 Å", -0.09], [2.1, 4.3, -2.6, "4 P at 2.22–2.25 Å", -0.09], [-1.5, 4.4, -4.2, "4 P at 2.21–2.30 Å", -0.15]]}, "structures_in_r²SCAN": {"about": "Of the main states. Atoms are given in Å from the guest, with z along the line, and at the core y normal to {111}. The crystal's nearest neighbours are 2.56 Å apart. A Löwdin charge depends on its basis, and suits only a comparison of the two places.", "clean_core": {"period_ang": 8.35, "in_8.35_ang_of_line": {"rings_of_3_4_5_or_7_atoms": {"5": 4, "7": 8}, "atoms_without_their_four_usual_neighbours": {"In bonded to 1 In and 3 P": 4}}, "shortest_and_longest_bonds_ang": {"In–P": [2.5, 2.69], "In–In": [2.79, 2.79]}, "least_and_greatest_bond_angle_deg": [94, 139]}, "at_the_core": {"ang_from_the_core's_middle": 3.7, "side": "the extra half-plane's (compressed)", "clean_site's_Voronoi_volume_percent_over_the_crystal's": 8.8, "clean_site's_neighbours": {"In": 1, "P": 3}, "electron's_potential_energy_at_the_clean_site_over_the_far_atoms'_eV": 0.67, "nearest_atoms": "3 P at 2.13–2.15 Å", "ang_off_its_site": 0.73, "host_atoms_that_moved_over_0.3_bonds": 0, "Lowdin_charge_e": 1.36, "moment_added_to_the_cell_muB": 0.0, "charge_correction_eV": 0.06, "atoms": ["Be 0.00 0.00 0.00", "P -0.28 2.11 -0.02", "P 0.42 -1.01 -1.84", "P 0.40 -1.01 1.86", "In 2.89 -0.28 2.06", "In 2.90 -0.28 -2.07", "In 2.07 3.13 -0.01", "In -1.38 3.09 -2.10", "In -1.38 3.13 2.04", "In 0.02 -3.57 -2.01", "In 0.01 -3.57 2.01", "In -0.48 -0.29 -4.12", "In -3.69 -0.07 1.93", "In -0.48 -0.25 4.14", "P 4.10 -1.16 0.00", "P 3.24 2.27 2.08", "P 3.24 2.26 -2.09", "P -4.44 -1.08 -0.23"]}, "in_the_perfect_crystal": {"nearest_atoms": "4 P at 2.26 Å", "ang_off_its_site": 0.0, "host_atoms_that_moved_over_0.3_bonds": 0, "Lowdin_charge_e": 1.37, "moment_added_to_the_cell_muB": 0.0, "charge_correction_eV": 0.05, "atoms": ["Be 0.00 0.00 0.00", "P -2.13 -0.75 0.00", "P 0.00 2.26 0.00", "P 1.07 -0.75 -1.85", "P 1.06 -0.75 1.85", "In -3.52 -0.01 -2.01", "In -1.16 3.33 -2.01", "In -3.52 -0.02 2.02", "In -1.16 3.33 2.02", "In -2.36 -3.30 0.00", "In 1.18 -3.30 -2.05", "In 2.33 3.33 0.00", "In 1.18 -3.30 2.05", "In 3.51 -0.01 -2.05", "In 3.51 -0.01 2.05", "In 0.03 -0.02 -4.07", "In 0.03 -0.02 4.07"]}}, "run_times": ["r²SCAN relaxation of the host alone in the dipole's cell, with a search for lower electronic states, in our DFT code (576 atoms): 53 s on one H100.", "a search of a defect's sites and shapes, with the learned potential PET-MAD, 2 runs (576 atoms): 134 to 226 s each on 16 vCPUs (Intel Xeon).", "r²SCAN relaxation of the defect in the dipole's cell, with a search for lower electronic states, in our DFT code, 26 runs (576 atoms): 48 to 200 s each on one H200.", "relaxations with a learned potential, and not DFT, 8 runs (576 atoms): 4 to 7 s each on one shared H100.", "r²SCAN relaxation of the host after the guest has left, in the dipole's cell, with a search for lower electronic states, in our DFT code (576 atoms): 74 s on one H200.", "HSE06 single point of the defect in the dipole's cell, with a search for lower electronic states, in our DFT code, 3 runs (576 atoms): 106 to 113 s each on one H200.", "HSE06 single point of the host alone in the dipole's cell, with a search for lower electronic states, in our DFT code (576 atoms): 114 s on one H100.", "r²SCAN relaxation of carriers that the clean core traps, in the dipole's cell, with a search for lower electronic states, in our DFT code (576 atoms): 54 s on one H100.", "HSE06 single point of carriers that the clean core traps, in the dipole's cell, with a search for lower electronic states, in our DFT code (576 atoms): 113 s on one H200.", "r²SCAN relaxation of carriers that the clean core traps, in the dipole's cell, with a search for lower electronic states, in our DFT code (576 atoms): 85 s on one H200.", "dielectric-dependent r²SCAN hybrid single point of the defect in the dipole's cell, with a search for lower electronic states, in our DFT code (576 atoms): 138 s on one H200.", "dielectric-dependent r²SCAN hybrid single point of the host alone in the dipole's cell, with a search for lower electronic states, in our DFT code (576 atoms): 139 s on one H200.", "r²SCAN relaxation of the host alone in the perfect supercell, with a search for lower electronic states, in our DFT code (576 atoms): 46 s on one H100.", "r²SCAN relaxation of the defect in the perfect supercell, with a search for lower electronic states, in our DFT code, 3 runs (576 atoms): 55 to 106 s each on one H200.", "HSE06 single point of the defect in the perfect supercell, with a search for lower electronic states, in our DFT code (576 atoms): 114 s on one H200.", "HSE06 single point of the host alone in the perfect supercell, with a search for lower electronic states, in our DFT code (576 atoms): 111 s on one H200.", "dielectric-dependent r²SCAN hybrid single point of the defect in the perfect supercell, with a search for lower electronic states, in our DFT code (576 atoms): 148 s on one H200.", "dielectric-dependent r²SCAN hybrid single point of the host alone in the perfect supercell, with a search for lower electronic states, in our DFT code (576 atoms): 148 s on one H200."]}